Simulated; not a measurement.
{"formula": "MnCo", "space_group": "Pmm2", "property": "orbital make-up of the electronic states", "method": {"name": "r²SCAN, with Löwdin's projections of the states", "program": "our DFT code", "known_error": "In our tests on 61 crystals, our DFT code and VASP agreed within 0.05 eV on a centre and 1 point on a share nine times in ten, but another choice of orbitals often changes a share by 10 to 60% of itself, and typically moves a centre by 0.1 eV, or by 0.3 for an early metal's d and 0.7 for a metal's p."}, "notes": ["Our DFT code projects the states on free atoms' orbitals, made orthogonal by Löwdin's method, and our own script averages over energy, so counts and shares are approximate.", "A shell's centre is the mean energy of the middle 80% of its filled states, over all its element's atoms, and its marks are the means around their 10% and 90% points. Its count includes its share of the bonds, so a formally empty shell has one too.", "Energies are from the Fermi level, and states are counted down to −12 eV. A shell may have gaps between its marks, so its centre is a mean and needn't be a level. Weight in a distant band can pull a mark far out, and the centre too.", "Densities of states are of both spins, and are converged to about 5%, except beside narrow peaks and in dips. Those at the Fermi level are averaged over about 0.1 eV, so beside a steep edge they take in its tail.", "The rest of the states lies in shells that aren't named, such as most elements' outer s, or in no orbital, as between the atoms. Most metals' empty p shells aren't projected on, so their neighbours' counts and shares take in part of that weight.", "The remaining notes are on the crystal's structure and ground state.", "r²SCAN puts the magnetic metals Cr, Fe and Co too low in energy beside many of their compounds, so one that has been made can seem unstable, most of all where that element is among its competing phases.", "r²SCAN can give a metal moments that are too large, or that the real one lacks, and can choose the wrong order.", "r²SCAN's large moments on Mn made several metals' volumes over 5% too large in our tests."], "caution": "The crystal's structure or ground state is in some doubt; see the notes after the results.", "values": {"filled_shells": {"Mn 3d": {"electrons_per_atom": 5.7, "centre_eV": -2.9, "lower_mark_eV": -4.7, "upper_mark_eV": -1.0}, "Co 3d": {"electrons_per_atom": 7.8, "centre_eV": -2.5, "lower_mark_eV": -4.4, "upper_mark_eV": -0.8}}, "states_at_the_fermi_level_per_eV_per_atom": 0.61, "mean_states_per_eV_per_atom_in_ranges_from_the_fermi_level": {"−1.5 to 0 eV": 1.15, "−0.3 to 0 eV": 0.54, "0 to 0.3 eV": 0.76, "0 to 1.5 eV": 0.94}, "shares_at_the_fermi_level_percent": {"Co 3d": 51, "Mn 3d": 30, "the rest": 19}, "states_at_the_fermi_level_per_eV_per_atom_of_its_element": {"Mn 3d": 0.36, "Co 3d": 0.62}}, "structure": {"cell": {"a": 4.131, "b": 5.015, "c": 4.795}, "sites": [["Mn", "1a", 0, 0, 0], ["Mn", "1b", 0, 0.5, 0.0287], ["Mn", "2g", 0, 0.2489, 0.5168], ["Co", "1c", 0.5, 0, 0.2915], ["Co", "1d", 0.5, 0.5, 0.3183], ["Co", "2h", 0.5, 0.267, 0.809]], "relaxed_in": "r²SCAN", "starting_structure": "a calculated one from the Open Quantum Materials Database"}, "ground_state": {"method": "r²SCAN", "program": "our DFT code", "energy_above_hull_meV_per_atom": 294, "magnetic_order": "ferrimagnetic"}, "notes_on_the_results": {"notes": ["Within 1.5 eV of the Fermi level the density of states, per eV and atom and averaged over about 0.1 eV, is highest (1.93) at the lower end of that range. Within 1.5 eV of the Fermi level it is lowest (0.54) at −0.15 eV.", "The remaining notes are on the crystal's structure and ground state.", "The crystal's relaxation began in space group P-6m2 with 2 atoms in the primitive cell, and didn't keep that symmetry.", "Another structure of this formula, one from the Materials Project in space group Pm-3m, lies 223 meV per atom below the crystal."]}, "run_times": {"this_property": ["Our DFT code, r²SCAN single point with density of states (8 atoms, 504 k-points, 2,912-point k-mesh for the density of states, spin-polarised): 97 s on 16 vCPUs (AMD EPYC)."]}}